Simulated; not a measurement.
{"material": "amorphous As₁₇Ge₅Te₇₈", "family": "chalcogenide glasses", "design": {"Ge": 5, "As": 17, "Sb": 0, "Si": 0, "Ga": 0, "chalcogens": {"Te": 100}}, "nominal_atomic_percent": {"As": 17, "Ge": 5, "Te": 78.0}, "method": "A learned potential (a NEP fitted to r²SCAN-D3) cooled 16 melts of about 400 atoms from 1400 K at 0.5 K/ps in LAMMPS. The melts were cooled under 0.1 GPa, which was then released. The densities and neighbours are the potential's, at 300 K, over the 16 that stayed amorphous. The mean coordination counts an atom's neighbours, which lie within 1.18 times the sum of the covalent radii. The neighbours are counted in the same way. The rest are means over small cells, which the potential quenched faster. r²SCAN-D3 in the DFT code relaxed the atoms without spin, in a cell whose volume the potential had set, and HSE06 was run on the result. A gap lies between a cell's highest filled and lowest empty levels at Γ. The gap without tail states leaves about four orbitals per hundred atoms out of each band. The formation energy is from the elements' crystals, with no correction. The quench is many orders of magnitude faster than any real melt's, and the glass has no hydrogen or pores, so a deposited film may be denser or lighter. This composition may crystallise or unmix when it is really melted. In tests r²SCAN-D3 lowered the potential's resting cells by 20 to 75 meV/atom, so the potential's structures are approximate.", "check_against_measurements": {"summary": "This method's density was compared with 44 bulk chalcogenide glasses. It was 5% low on average and 12% low at worst, and a change between any two was off by 4.4% (root mean square). Between like glasses of one series it did no better than keeping the volume of an atom constant. The error follows the composition, for a reason that is unchecked. Ge–As–Se glasses with at most 25% Ge and at least 60% Se were 6 to 10% too light and GeS₂ 12%, while selenides with 33 to 40% Ge were within 2%, glasses with Ga within about 3%, and tellurides 0 to 5% too light. The number density is the same quantity over the known mean mass, so it has the same errors. No deposited film was compared, and nor was any gap, formation energy or coordination number.", "properties": {"density": {"bar": "met", "least_change_taken_as_resolved": "13%"}, "number density": {"bar": "met", "least_change_taken_as_resolved": "13%"}}}, "density_g_per_cm3": {"mean": 5.548, "standard_error": 0.005}, "atoms_per_nm3": {"mean": 28.83, "standard_error": 0.028}, "mean_coordination": {"mean": 2.536, "standard_error": 0.01}, "formation_energy_ev_per_atom": {"mean": 0.101, "standard_error": 0.002}, "r2scan_gap_ev": {"mean": 0.549, "standard_error": 0.062}, "r2scan_gap_without_tail_states_ev": {"mean": 0.966, "standard_error": 0.018}, "hse06_gap_ev": {"mean": 0.842, "standard_error": 0.086}, "hse06_gap_without_tail_states_ev": {"mean": 1.305, "standard_error": 0.024}, "each_glass_density_g_per_cm3": [5.522, 5.546, 5.559, 5.527, 5.545, 5.533, 5.521, 5.548, 5.575, 5.532, 5.575, 5.53, 5.534, 5.581, 5.582, 5.563], "neighbours": {"As": {"As": {"number": 0.607, "distance_angstrom": 2.52}, "Ge": {"number": 0.127, "distance_angstrom": 2.504}, "Te": {"number": 2.309, "distance_angstrom": 2.683}}, "Ge": {"As": {"number": 0.431, "distance_angstrom": 2.504}, "Ge": {"number": 0.05, "distance_angstrom": 2.506}, "Te": {"number": 3.513, "distance_angstrom": 2.638}}, "Te": {"As": {"number": 0.503, "distance_angstrom": 2.683}, "Ge": {"number": 0.225, "distance_angstrom": 2.638}, "Te": {"number": 1.604, "distance_angstrom": 2.914}}}, "small_cells": {"asked": 6, "relaxed": 6, "with_hse06": 6, "whose_relaxation_ended_early": 0, "with_crystalline_order": 0}, "run_times": ["a learned potential's quench at 0.5 K/ps in LAMMPS, 4 melts to a run, 4 runs (400 atoms): 4,092 to 5,140 s each on 4 vCPUs (AMD EPYC, Intel Xeon).", "a learned potential's quench of 6 small cells in LAMMPS (81 atoms): 192 s on 4 vCPUs (AMD EPYC).", "r²SCAN-D3 relaxation, 6 runs (81 to 82 atoms): 263 to 586 s each on 16 vCPUs (AMD EPYC, Intel Xeon).", "r²SCAN-D3 single point, 6 runs (81 to 82 atoms): 9 to 17 s each on 16 vCPUs (AMD EPYC, Intel Xeon).", "HSE06 single point, 6 runs (81 to 82 atoms): 30 to 88 s each on 16 vCPUs (AMD EPYC, Intel Xeon)."]}